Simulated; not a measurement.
{"formula": "ZrGeTe4", "space_group": "Cmc2_1", "property": "relaxed structure and ground state", "method": {"name": "r²SCAN0", "program": "dft", "in_general": "The crystal is relaxed with density functional theory in a plane-wave PAW code, using r²SCAN0, a hybrid of r²SCAN with a quarter of exact exchange, with spin. DFT starts from a learned potential's guess (PET-MAD or PET-OMat) where that lies near the starting structure, and from the starting structure too where the guess goes far. A few collinear magnetic orders are tried wherever a moment survives, and the relaxation keeps the starting symmetry unless such an order lowers it. All this is at 0 K, for perfectly ordered crystals, without zero-point energy, spin–orbit coupling, a Hubbard U or long-range dispersion forces. Here r²SCAN relaxes each crystal first and searches its magnetic orders. r²SCAN0 then relaxes it again on a coarser k-mesh, and its energy is corrected to the usual mesh by the change that r²SCAN shows between the two. In HSE06, where we tested it, that leaves an error of about 2 meV per atom in an insulator, and up to 20 in a metal. Where both functionals give a crystal no moments and a gap of over 0.15 eV, and r²SCAN shows that the coarser mesh displaces its structure, that is corrected in the same way.", "caveats": ["Here k is in the reciprocal axes of the conventional cell. r²SCAN0 is meant for wide gaps. In our tests, those that it put under 5 eV were 0.8 eV too wide on average.", "Spin–orbit coupling, which is left out, may narrow this gap. In our tests on 257 tellurides, pooled over methods from PBE and r²SCAN to hybrids and G₀W₀, it took 0.2 eV off the gap in the median, and up to 0.6."]}, "values": {"volume_Å3_per_atom": 31.23, "density_g_per_cm3": 5.98, "formation_energy_eV_per_atom": -0.673, "band_gap_eV": 1.68, "least_direct_gap_eV": 1.71, "magnetic_order": "none"}, "structure": {"cell": {"a": 4.013, "b": 16.833, "c": 11.095}, "sites": [["Zr", "4a", 0, 0.1565, 0], ["Ge", "4a", 0, 0.2712, 0.1916], ["Te", "4a", 0, 0.1265, 0.7261], ["Te", "4a", 0, 0.2244, 0.4217], ["Te", "4a", 0, 0.3954, 0.683], ["Te", "4a", 0, 0.4719, 0.4693]], "relaxed_in": "r²SCAN0", "starting_structure": "a measured one from the Crystallography Open Database", "before_relaxation": {"space_group": "Cmc2_1", "cell": {"a": 3.979, "b": 15.93, "c": 10.996}, "sites": [["Zr", "4a", 0, 0.1516, 0], ["Ge", "4a", 0, 0.2722, 0.1904], ["Te", "4a", 0, 0.1187, 0.7267], ["Te", "4a", 0, 0.221, 0.4236], ["Te", "4a", 0, 0.4, 0.6875], ["Te", "4a", 0, 0.4846, 0.4709]]}}, "measured": ["Measured at 150 K: a = 3.979 Å, b = 15.930 Å and c = 10.996 Å (Lee et al., Acta Crystallographica E, 2007; COD 2215468). The relaxed volume is 7.5% larger. In the measured cell, the relaxed fractional coordinates put every atom within 0.21 Å of its measured place."], "notes_on_the_results": {"notes": ["Relaxed ZrGeTe₄: space group Cmc2_1, 12 atoms in the primitive cell, 31.23 Å³ per atom, 5.98 g/cm³", "Neighbours: Zr has 1 Ge at 2.87 Å and 7 Te (4 at 2.97, 2 at 2.99 and 1 at 3.08 Å). Ge has 5 Te (3 at 2.67 and 2 at 3.45 Å) and 1 Zr at 2.87 Å [2 more Te at 3.61 Å]. Te1 has 2 Ge at 2.67 Å (97° apart) and 1 Zr at 3.08 Å. Te2 has 1 Ge at 2.67 Å and 2 Zr at 2.97 Å. Te3 has 1 Te at 2.70 Å, 2 Zr at 2.99 Å and 2 Ge at 3.45 Å. Te4 has 1 Te at 2.70 Å and 2 Zr at 2.97 Å.", "The strongest bonds, judged by their lengths, form layers, and the shortest contact between those is Te–Te at 3.88 Å.", "DFT ends in this structure both from the starting structure and from a learned potential's guess. Those two relaxations were in r²SCAN, from whose result r²SCAN0 went on.", "Formation energy: −0.673 eV per atom, from ω-Zr (space group P6/mmm; r²SCAN0 puts this form 18 meV per atom lower than hcp Zr), Ge (space group Fd-3m) and trigonal Te (space group P3_121).", "Magnetism: no moments.", "r²SCAN had relaxed the crystal to 31.45 Å³ per atom.", "Band gap (r²SCAN0): 1.68 eV, indirect, from the zone-boundary point k = (0, 1, 0) to the zone-boundary point k = (0, 0, 0.5). The least direct gap is 1.71 eV, at the zone-boundary point k = (0, 1, 0). Spin–orbit coupling, which is left out, may narrow this gap. In our tests on 257 tellurides, pooled over methods from PBE and r²SCAN to hybrids and G₀W₀, it took 0.2 eV off the gap in the median, and up to 0.6. On this structure r²SCAN's gap is 0.61 eV, and its least direct gap is 0.71 eV. Here k is in the reciprocal axes of the conventional cell. r²SCAN0 is meant for wide gaps. In our tests, those that it put under 5 eV were 0.8 eV too wide on average."]}, "run_times": {"this_calculation": ["r²SCAN single point, 6 runs (12 atoms): from 18 s (24 k-points) to 52 s (160 k-points) on 4 vCPUs, summing to 2.9 min.", "r²SCAN relaxation, 2 runs (12 atoms): 10 s (120 k-points, 2 steps) and 22 s (81 k-points, 8 steps) on 16 vCPUs (AMD EPYC).", "r²SCAN relaxation, 2 runs (12 atoms): 15 s (24 k-points, 4 steps) and 22 s (48 k-points, 6 steps) on 4 vCPUs (AMD EPYC).", "r²SCAN0 relaxation (12 atoms, 24 k-points, 7 steps): 2.7 min on 16 vCPUs (AMD EPYC).", "r²SCAN single point with band energies (12 atoms, 81 k-points, bands at 71 k-points): 24 s on 16 vCPUs (AMD EPYC).", "r²SCAN single point with band energies (12 atoms, 81 k-points, bands at 8 k-points): 27 s on 4 vCPUs (Intel Xeon).", "r²SCAN0 single point (12 atoms, 60 k-points): 25 s on 32 vCPUs (AMD EPYC).", "r²SCAN0 single point with band energies (12 atoms, 60 k-points, bands at 2 k-points): 37 s on 32 vCPUs (AMD EPYC).", "Together these used 1.8 vCPU-hours."]}}